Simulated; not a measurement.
{"formula": "GdHIBr", "space_group": "P6_3mc", "property": "effective masses", "method": {"name": "r²SCAN+rVV10 without spin–orbit coupling or phonons, as the bare bands' conductivity masses, averaged over each edge's carriers at 300 K", "program": "The DFT code and BoltzTraP2 26.3.1"}, "notes": ["A carrier's mass is the harmonic mean over directions.", "The distance to the next band is the least at one k-point, among the states within 0.1 eV of the edge.", "The masses are averaged over magnetic domains.", "Spin–orbit coupling on its heavy atoms can change the masses markedly.", "The moments are held in their order, which a real crystal may have lost at 300 K. Another order, even of nearly the same energy, can halve or double a heavy mass.", "Values are capped at 50 mₑ. A heavier mass is only rough, and the interpolation's noise can make it far too light.", "The magnetic cell is 4 times as large as the crystal's primitive cell. That folds the bands, so the next band can be the same one, brought from another wavevector.", "The remaining notes are on the crystal's structure and ground state.", "The gap of a halide in r²SCAN+rVV10 is typically 25 to 35% too narrow, by our tests.", "With spin–orbit coupling a gap in r²SCAN+rVV10 is usually too narrow, so it needn't be nearer the real one than the gap without.", "r²SCAN+rVV10 can choose the wrong magnetic order, or give one to a crystal that really has none."], "caution": "Some of these results are doubtful; see the notes after them.", "structure": {"cell": {"a": 3.946, "c": 14.706}, "sites": [["Gd", "2a", 0, 0, 0], ["H", "2b", "1/3", "2/3", 0.0022], ["I", "2b", "1/3", "2/3", 0.6463], ["Br", "2b", "1/3", "2/3", 0.3719]], "relaxed_in": "r²SCAN+rVV10", "starting_structure": "a calculated one from the Open Quantum Materials Database"}, "values": {"electron_mass_mₑ": "over 50", "electron_masses_by_direction_mₑ": {"in the ab plane": "over 50", "along c": "over 50"}, "electron_density_of_states_mass_mₑ": 45, "effective_density_of_conduction_states_at_300_K_per_cm3": 7.5e+21, "distance_to_the_next_conduction_band_of_its_spin_eV": 0.0, "hole_mass_mₑ": 1.1, "hole_masses_by_direction_mₑ": {"in the ab plane": 0.95, "along c": 1.6}, "hole_density_of_states_mass_mₑ": 2.5, "effective_density_of_valence_states_at_300_K_per_cm3": 9.7e+19, "distance_to_the_next_valence_band_of_its_spin_eV": 0.02}, "ground_state": {"method": "r²SCAN+rVV10", "program": "dft", "energy_above_hull_meV_per_atom": 5, "magnetic_order": "antiferromagnetic"}, "notes_on_the_results": {"notes": ["Electrons: 220 mₑ in the ab plane and 650 along c, with a harmonic mean of 290. Their density-of-states mass, with all bands and valleys, is 44.7 mₑ. Two bands of one spin meet at the edge, to within 5 meV.", "The conduction bottom is probably gadolinium's empty 4f level, as it chiefly was in 161 of the 162 similar crystals with such heavy electrons whose edges we analysed. The electrons' masses then depend strongly on where that level falls, and in one repeat a second code's was nearly three times as heavy.", "The remaining notes are on the crystal's structure and ground state.", "The ground state's band edges weren't searched for again with spin–orbit coupling, so its gap with that may be too wide."], "on_the_method": {"known_error": "We have no test on magnets or on bands as narrow as its electrons', whose masses depend strongly on the functional, and whose real carriers often hop as small polarons."}}, "run_times": {"this_property": ["r²SCAN+rVV10 single point with band energies, 10 runs (32 atoms, 108 k-points, spin-polarised): from 50 s (bands at 2 k-points) to 11 min (bands at 174 k-points) on 16 vCPUs, summing to 53 min.", "BoltzTraP2, band interpolation and Boltzmann transport (32 atoms, 68 bands, 506 irreducible k-points): 17 s on 4 vCPUs (AMD EPYC).", "Together these used 14 vCPU-hours."]}}